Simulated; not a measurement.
{"formula": "PtC4O2N2H10Cl2", "space_group": "P-1", "property": "orbital make-up of the electronic states", "method": {"name": "r²SCAN+rVV10, with Löwdin's projections of the states", "program": "our DFT code", "known_error": "In our tests on 61 crystals, our DFT code and VASP agreed within 0.05 eV on a centre and 1 point on a share nine times in ten, but another choice of orbitals often changes a share by 10 to 60% of itself, and typically moves a centre by 0.1 eV, or by 0.3 for an early metal's d and 0.7 for a metal's p."}, "notes": ["Our DFT code projects the states on free atoms' orbitals, made orthogonal by Löwdin's method, and our own script averages over energy, so counts and shares are approximate.", "A shell's centre is the mean energy of the middle 80% of its filled states, over all its element's atoms, and its marks are the means around their 10% and 90% points. Its count includes its share of the bonds, so a formally empty shell has one too.", "Energies are from the valence-band top, and states are counted down to −12 eV. A shell may have gaps between its marks, so its centre is a mean and needn't be a level. Weight in a distant band can pull a mark far out, and the centre too.", "The shares of the highest filled and the lowest empty state are means over any states that are degenerate with them. Those within 0.3 eV can differ, since a flatter band nearby can outweigh that state.", "The rest of the states lies in shells that aren't named, such as most elements' outer s, or in no orbital, as between the atoms. Most metals' empty p shells aren't projected on, so their neighbours' counts and shares take in part of that weight.", "These states are calculated without spin–orbit coupling, which would split Pt 5d.", "The remaining notes are on the crystal's structure and ground state.", "In a crystal of molecules, the gap in r²SCAN+rVV10 was typically 35 to 45% narrower than by G₀W₀ in our tests.", "With spin–orbit coupling a gap in r²SCAN+rVV10 is usually too narrow, so it needn't be nearer the real one than the gap without."], "caution": "Some of these results are doubtful; see the notes after them.", "values": {"filled_shells": {"N 2p": {"electrons_per_atom": 3.2, "centre_eV": -6.48, "lower_mark_eV": -10.0, "upper_mark_eV": -2.0}, "H 1s": {"electrons_per_atom": 0.6, "centre_eV": -5.84, "lower_mark_eV": -9.9, "upper_mark_eV": -3.7}, "Pt 5d": {"electrons_per_atom": 8.5, "centre_eV": -1.84, "lower_mark_eV": -5.5, "upper_mark_eV": -0.2}, "C 2p": {"electrons_per_atom": 2.9, "centre_eV": -5.33, "lower_mark_eV": -8.2, "upper_mark_eV": -2.3}, "O 2p": {"electrons_per_atom": 4.5, "centre_eV": -5.17, "lower_mark_eV": -10.0, "upper_mark_eV": -1.5}, "Cl 3p": {"electrons_per_atom": 5.5, "centre_eV": -2.49, "lower_mark_eV": -4.7, "upper_mark_eV": -0.6}}, "shares_within_0.3_eV_of_the_valence_band_top_percent": {"Pt 5d": 57, "Cl 3p": 37, "C 2p": 1, "O 2p": 1, "N 2p": 1, "the rest": 3}, "shares_within_0.3_eV_of_the_conduction_band_bottom_percent": {"Pt 5d": 37, "Cl 3p": 24, "N 2p": 11, "C 2p": 9, "H 1s": 2, "O 2p": 2, "the rest": 15}, "shares_of_the_highest_filled_state_percent": {"Pt 5d": 62, "Cl 3p": 29, "N 2p": 1, "C 2p": 1, "the rest": 7}, "shares_of_the_lowest_empty_state_percent": {"Pt 5d": 27, "C 2p": 20, "Cl 3p": 17, "N 2p": 17, "H 1s": 4, "O 2p": 2, "the rest": 13}}, "structure": {"cell": {"a": 3.906, "b": 6.787, "c": 8.593, "alpha": 76.7, "beta": 83.72, "gamma": 79.06}, "sites": [["N", "2i", 0.171, 0.8996, 0.8005], ["H", "2i", 0.0648, 0.7938, 0.5101], ["H", "2i", 0.0604, 0.3473, 0.1482], ["H", "2i", 0.1642, 0.5313, 0.6098], ["H", "2i", 0.4872, 0.6941, 0.5738], ["H", "2i", 0.4401, 0.1128, 0.7399], ["Pt", "1a", 0, 0, 0], ["C", "2i", 0.0987, 0.742, 0.7614], ["C", "2i", 0.2113, 0.6855, 0.6052], ["O", "2i", 0.3666, 0.0169, 0.6845], ["Cl", "2i", 0.3039, 0.706, 0.1523]], "relaxed_in": "r²SCAN+rVV10", "starting_structure": "a measured one from the Crystallography Open Database"}, "ground_state": {"method": "r²SCAN+rVV10", "program": "our DFT code", "energy_above_hull_meV_per_atom": 352, "magnetic_order": "none"}, "notes_on_the_results": {"notes": ["What a shell has below the lowest energy that is counted, as in the 2s bands of N, O and F, is left out, so its count can be short. That limit may run through a band here, so the marks and centres of N 2p and O 2p may depend on it.", "The remaining notes are on the crystal's structure and ground state.", "Its volume ends 5% smaller and its cell's a ends 7% shorter than in the measured structure from which it began. The calculation leaves out thermal and zero-point expansion."]}, "run_times": {"this_property": ["Our DFT code, r²SCAN+rVV10 single point with density of states (21 atoms, 84 k-points, 945-point k-mesh for the density of states): 50 s on 16 vCPUs (AMD EPYC)."]}}